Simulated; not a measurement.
{"formula": "B6O", "space_group": "R-3m", "property": "the elastic constants, and the bulk, shear and Young's moduli", "method": {"name": "small strains, starting from the crystal as relaxed in MS2", "program": "VASP 6.6.1", "run_in": "MS2", "as_run": ["VASP strained the relaxed crystal, in MS2."], "in_general": "The cell is strained slightly along each independent direction, its atoms are relaxed, and the elastic constants are read from the stresses, in the ground state's own method and magnetic order. The moduli are Hill's means for a dense polycrystal at 0 K. They say how a perfect crystal gives at first, and nothing of when it yields or breaks. Our DFT code, VASP or ABINIT gives the forces and stresses, and our own scripts fit the constants to them. Outside our DFT code they also relax the atoms, and they correct VASP's stress for its cutoff."}, "notes": ["VASP strained the relaxed crystal, in MS2."], "values": {"bulk_modulus_in_GPa": 241, "shear_modulus_in_GPa": 223, "Young's_modulus_in_GPa": 512}, "structure": {"cell": {"a": 5.355, "c": 12.285}, "sites": [["B", "18h", 0.1106, 0.8894, 0.3874], ["B", "18h", 0.1581, 0.8419, 0.1405], ["O", "6c", 0, 0, 0.1216]], "relaxed_in": "MS2", "starting_structure": "a measured one from the Crystallography Open Database"}, "notes_on_the_results": {"notes": ["Elastic constants in GPa (atoms relaxed under strains of about 1%, x along a and y in the plane of a and b): C₁₁ = 623, C₁₂ = 126, C₁₃ = 50.7, C₃₃ = 494, C₄₄ = 191, C₁₄ = 25.3.", "A polycrystal, by Hill's mean: bulk modulus 241 GPa, shear modulus 223 GPa, Young's modulus 512 GPa, Poisson's ratio 0.15."]}, "run_times": {"this_calculation": ["The learned potential PET-OMat, finite-difference Hessian to precondition DFT's relaxation, 4 runs (14 atoms): 11 to 12 s each on 4 vCPUs (Intel Xeon), summing to 46 s.", "VASP, MS2 relaxation in a fixed cell for the elastic constants, 4 runs (14 atoms, 6×6×6 k-mesh, 3 steps): 98 s to 1.8 min each on 16 vCPUs (AMD EPYC), summing to 6.7 min.", "Together these used 1.8 vCPU-hours."]}}